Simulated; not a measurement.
{"formula": "AgCuAl2Te4", "space_group": "I-4", "property": "infrared spectrum", "method": {"name": "r²SCAN+rVV10, from the harmonic vibrations at Γ and the Born charges, with the response to a field in r²SCAN", "program": "dft", "known_error": "In our tests of r²SCAN on 200 measured infrared and Raman lines of 41 crystals, half of the frequencies were within 1.6% and nine in ten within 7%, soft ones worst, but no intensity was compared with a measurement."}, "notes": ["By symmetry, the optical modes are 3A, seen in Raman spectra alone; and 6B + 6E, seen in both Raman and infrared spectra.", "The lines are at their harmonic, transverse frequencies. Stability away from Γ wasn't calculated. Only some are described one by one, mostly the strongest. Intensities are areas, averaged over directions and for a mole of the formula as it's written. A relative one has the largest as 100. Brackets give the direction of the field that is absorbed. Only the main shares of the kinetic energy are given. A line with no motion named may still stretch bonds.", "The values leave out spin–orbit coupling.", "The remaining notes are on the crystal's structure and ground state.", "r²SCAN+rVV10 puts Cu's and Ag's filled d levels too high, so such a compound's gap is typically 0.6 to 1.1 eV too narrow, and can close.", "With spin–orbit coupling a gap in r²SCAN+rVV10 is usually too narrow, so it needn't be nearer the real one than the gap without."], "structure": {"cell": {"a": 6.161, "c": 12.047}, "sites": [["Ag", "2a", 0, 0, 0], ["Cu", "2c", 0, 0.5, 0.25], ["Al", "2b", 0, 0, 0.5], ["Al", "2d", 0, 0.5, 0.75], ["Te", "8g", 0.2372, 0.2445, 0.3693]], "relaxed_in": "r²SCAN+rVV10", "starting_structure": "a calculated one from the Open Quantum Materials Database"}, "values": {"infrared_active_lines": 12, "strongest_line_cm-1": 315, "its_intensity_km_per_mol": 624, "total_intensity_km_per_mol": 1628, "highest_polar_longitudinal_frequency_cm-1": 331, "lines": [{"frequency_cm-1": 43, "symmetry": "E (⊥ c)", "relative_intensity": 0, "raman_active": true, "kinetic_energy": "Te 49%, Ag 34%"}, {"frequency_cm-1": 130, "symmetry": "E (⊥ c)", "relative_intensity": 5, "raman_active": true, "kinetic_energy": "Ag 42%, Te 41%"}, {"frequency_cm-1": 144, "symmetry": "B (∥ c)", "relative_intensity": 3, "raman_active": true, "kinetic_energy": "Te 63%, Ag 32%"}, {"frequency_cm-1": 157, "symmetry": "E (⊥ c)", "relative_intensity": 5, "raman_active": true, "kinetic_energy": "Cu 51%, Te 44%", "motion": "stretches Cu–Te"}, {"frequency_cm-1": 158, "symmetry": "B (∥ c)", "relative_intensity": 3, "raman_active": true, "kinetic_energy": "Cu 51%, Te 47%", "motion": "stretches Cu–Te"}, {"frequency_cm-1": 284, "symmetry": "B (∥ c)", "relative_intensity": 74, "raman_active": true, "kinetic_energy": "Al 82%, Te 18%", "motion": "stretches Al–Te"}, {"frequency_cm-1": 293, "symmetry": "E (⊥ c)", "relative_intensity": 56, "raman_active": true, "kinetic_energy": "Al 84%, Te 15%", "motion": "stretches Al–Te"}, {"frequency_cm-1": 315, "symmetry": "E (⊥ c)", "relative_intensity": 100, "raman_active": true, "kinetic_energy": "Al 91%", "motion": "stretches Al–Te"}, {"frequency_cm-1": 325, "symmetry": "B (∥ c)", "relative_intensity": 14, "raman_active": true, "kinetic_energy": "Al 92%", "motion": "stretches Al–Te"}], "all_absorbing_lines_cm-1": [43, 63, 76, 82, 130, 144, 157, 158, 284, 293, 315, 325], "their_relative_intensities": [0, 0, 0, 0, 5, 3, 5, 3, 74, 56, 100, 14]}, "ground_state": {"method": "r²SCAN+rVV10", "program": "dft", "energy_above_hull_meV_per_atom": 7, "magnetic_order": "none"}, "notes_on_the_results": {"notes": ["The Born charges, as means over directions and each element's atoms, are 0.96 for Ag, 0.86 for Cu, 2.43 for Al and −1.67 for Te."]}, "run_times": {"this_property": ["r²SCAN+rVV10 finite-difference Γ-point phonons with their ground state (8 atoms, 75 k-points): 6.4 min on 16 vCPUs (Intel Xeon).", "r²SCAN DFPT permittivity and Born charges with their ground state (8 atoms, 75 k-points, 672-point k-mesh for the field's response in a reduced basis): 3.7 min on 16 vCPUs (AMD EPYC).", "Together these used 2.7 vCPU-hours."]}}